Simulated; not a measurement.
{"formula": "ZnCrIrO6", "space_group": "P4_2nm", "property": "magnetic moments under pressure", "method": {"name": "r²SCAN, from cells of slightly less and more volume with the shape and atoms relaxed, at 0 K", "program": "dft", "known_error": "In our tests of r²SCAN on three strongly magnetic metals, the net moment's fall with pressure was within 12% of the measured one in two of them, but three times too small in YFe₂, and in 29 crystals whose d ln m/d ln V was 1 or more, another meta-GGA found no magnetic order in half, and typically differed by a factor of two in the rest."}, "notes": ["The values leave out spin–orbit coupling.", "The remaining notes are on the crystal's structure and ground state.", "Without a U, r²SCAN can turn an insulating oxide or halide with moments into a metal.", "The magnetic orders were compared without spin–orbit coupling, which is strong on Ir, and can change which is lowest.", "r²SCAN can give a metal moments that are too large, or that the real one lacks, and can choose the wrong order."], "structure": {"cell": {"a": 4.518, "c": 8.999}, "sites": [["Zn", "2a", 0, 0, 0], ["Cr", "2a", 0, 0, 0.3303], ["Ir", "2a", 0, 0, 0.6675], ["O", "4c", 0.1858, 0.1858, 0.4971], ["O", "4c", 0.2072, 0.2072, 0.822], ["O", "4c", 0.2025, 0.2025, 0.1739]], "relaxed_in": "r²SCAN", "starting_structure": "a calculated one from the Alexandria database"}, "values": {"log_moment_slope_with_log_volume": 2.34, "hydrostatic_bulk_modulus_GPa": 205}, "ground_state": {"method": "r²SCAN", "program": "dft", "energy_above_hull_meV_per_atom": 135, "magnetic_order": "antiferromagnetic"}, "notes_on_the_results": {"notes": ["With 2% less and more volume (steps of 0.02 in ln V), and the shape and atoms relaxed, in the same magnetic order, the pressure changes by +4.32 and −3.89 GPa, which is a bulk modulus of 205 GPa. Each 1% of volume changes a by 0.40% and c by 0.20%.", "The integral of the spin density's size, which is 0.41 μB per atom, changes by −4.62% when squeezed and by +4.75% when stretched, so d ln m/d ln V is 2.34.", "The remaining notes are on the crystal's structure and ground state.", "Spin–orbit coupling takes the ground state's density of states at the Fermi level from 0.12 to 0.20 per eV per atom."]}, "run_times": {"this_property": ["r²SCAN relaxation in a fixed cell, 5 runs (36 atoms, 243 k-points, spin-polarised): from 34 s (1 step) to 1.7 min (5 steps) on 16 vCPUs (AMD EPYC), summing to 5.6 min."]}}